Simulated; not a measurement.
{"formula": "BaSr2CoO5", "space_group": "I4/mcm", "property": "orbital make-up of the electronic states", "method": {"name": "r²SCAN+U (U = 2.3 eV on Co), with Löwdin's projections of the states", "program": "our DFT code", "known_error": "In our tests on eleven compounds of Cr to Ni, VASP's U, which acts on other orbitals than our DFT code's, gave the d states 1 to 9 points more of the valence edge, in one made the lowest empty state another band's, and moved the d states' centre up by up to 0.4 eV and the anion's p down by up to 0.6 in the five where those were compared, while another choice of orbitals often changes a share by 10 to 60% of itself."}, "notes": ["Our DFT code projects the states on free atoms' orbitals, made orthogonal by Löwdin's method, and our own script averages over energy, so counts and shares are approximate.", "A shell's centre is the mean energy of the middle 80% of its filled states, over all its element's atoms, and its marks are the means around their 10% and 90% points. Its count includes its share of the bonds, so a formally empty shell has one too.", "What a shell has below the lowest energy that is counted, as in the 2s bands of N, O and F, is left out, so its count can be short.", "Energies are from the valence-band top, and states are counted down to −12 eV, or −17 for Ba 5p. A shell may have gaps between its marks, so its centre is a mean and needn't be a level. Weight in a distant band can pull a mark far out, and the centre too.", "The U lowers the filled states of the shell that it acts on and raises the empty ones, so these figures depend on its size.", "The shares of the highest filled and the lowest empty state are means over any states that are degenerate with them. Those within 0.3 eV can differ, since a flatter band nearby can outweigh that state.", "The rest of the states lies in shells that aren't named, such as most elements' outer s, or in no orbital, as between the atoms. Most metals' empty p shells aren't projected on, so their neighbours' counts and shares take in part of that weight.", "The empty d shells of Ba and Sr are projected on for the shares, and not for the counts.", "The d shells of Ba and Sr are wide enough to take in part of the neighbours' states, so their weight in the filled states can be too high.", "These states are calculated without spin–orbit coupling, which would split Ba 5p.", "The remaining notes are on the crystal's structure and ground state.", "In our tests on oxides, the gap in r²SCAN with a U missed measured ones by 0.5 eV on average, and was about as often too wide as too narrow.", "r²SCAN+U can choose the wrong magnetic order, or give one to a crystal that really has none."], "values": {"filled_shells": {"Ba 5p": {"electrons_per_atom": 5.9, "centre_eV": -11.34, "lower_mark_eV": -11.5, "upper_mark_eV": -10.7}, "Co 3d": {"electrons_per_atom": 6.7, "centre_eV": -5.84, "lower_mark_eV": -7.3, "upper_mark_eV": -2.1}, "O 2p": {"electrons_per_atom": 5.2, "centre_eV": -2.43, "lower_mark_eV": -4.6, "upper_mark_eV": -0.5}}, "shares_within_0.3_eV_of_the_valence_band_top_percent": {"O 2p": 90, "Sr 4d": 4, "Ba 5d": 1, "Co 3d": 1, "the rest": 4}, "shares_within_0.3_eV_of_the_conduction_band_bottom_percent": {"Co 3d": 62, "O 2p": 34, "Sr 4d": 2, "Ba 5d": 1, "the rest": 1}, "shares_of_the_highest_filled_state_percent": {"O 2p": 92, "Co 3d": 2, "Sr 4d": 1, "the rest": 5}, "shares_of_the_lowest_empty_state_percent": {"Co 3d": 67, "O 2p": 28, "Sr 4d": 3, "Ba 5d": 1, "the rest": 1}}, "structure": {"cell": {"a": 6.99, "c": 11.319}, "sites": [["Ba", "4a", 0, 0, 0.25], ["Sr", "8h", 0.1769, 0.6769, 0], ["Co", "4b", 0, 0.5, 0.25], ["O", "4c", 0, 0, 0], ["O", "16l", 0.1397, 0.6397, 0.3506]], "relaxed_in": "r²SCAN+U (U = 2.3 eV on Co)", "starting_structure": "a calculated one from the Alexandria database"}, "ground_state": {"method": "r²SCAN+U", "program": "our DFT code", "energy_above_hull_meV_per_atom": 0, "magnetic_order": "antiferromagnetic"}, "notes_on_the_results": {"notes": ["The highest energy at which Ba 5p holds most of the states is −10.91 eV, and the next band begins 3.45 eV above that."]}, "run_times": {"this_property": ["Our DFT code, r²SCAN+U single point with density of states, 2 runs (36 atoms, 75 k-points, 320-point k-mesh for the density of states, spin-polarised): 62 to 74 s each on 16 vCPUs (AMD EPYC).", "Of these, the runs added for the analysis of the shells (methods run: r²SCAN+U) used 17 vCPU-minutes.", "Of these, the runs added for the analysis of the band edges (methods run: r²SCAN+U) used 20 vCPU-minutes.", "A calculation may also rest on runs that weren't added for it."]}}